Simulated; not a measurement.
{"property": "migration barrier of a dopant or an impurity", "host": "LiTaO3", "host_structure": "rhombohedral", "guest": "B", "defect": "interstitial B", "charge": 3, "unpaired_electrons": 0, "choice_of_charge": "A rough first look in r²SCAN tried the charges +3, +1 and −1. This one was taken as the lowest of those over part of the gap. It needn't be the stable one at a given Fermi level.", "definition": "The highest point of the lowest path that was found on which the guest can travel without end in at least one direction, counted from the defect's lowest form (a form is a relaxed local minimum), at a fixed charge and spin. As for diffusion in equilibrium, the path needn't pass through that form, though a guest that starts there has to get out of it first. The guest may take a host atom's site while that atom stays beside it (within 3.3 Å for the lowest form, unless the path has a lower one, and about 4.7 Å on the way, or 0.3 Å more in the larger cell). It leaves out the energy to form the defect, and any trapping at others.", "method": "Plane-wave PAW DFT in our DFT code, on the host's r²SCAN lattice, with the supercell fixed and all atoms free. Forms were relaxed from many starts and joined by climbing-image elastic bands, in r²SCAN at 420 eV, in 80 sites with one mean-value k-point. The search then went on from its low forms and hops in 250 sites with the Γ point. In all it took 111 relaxations and 106 bands in r²SCAN. r²SCAN's barrier is from single points on the deciding structures, at 520 eV with one mean-value k-point. HSE06's adds to each of those the change from r²SCAN to HSE06 in the 80-site cell, where both relaxed the forms and the bands. HSE06 had no search of its own. The barrier has no spin polarisation. Single points at 420 eV, with the searches' k-points, then tested the lowest form and the highest saddle against r²SCAN's triplet and, if that lay under 2.5 eV above, against a start with opposite spins. Warnings about magnetism can come from those. A charged cell has a uniform background, and no correction, which would nearly cancel in a barrier. There is no zero-point, thermal, spin–orbit or added dispersion term.", "known_errors": "Against measured barriers of interstitials, r²SCAN missed 13 in covalent semiconductors, mostly silicon, by 0.11 eV on average (at worst 0.75 too low); 5 of H, Li and He in TiO₂, SnO₂ and In₂O₃ by 0.42 eV on average (at worst 1.15 too low); and 10 loosely measured ones, most in nitrides, by 0.43 eV on average (at worst 1.15 too low). HSE06 did about as well. None was of a halogen or in HfO₂, ZrO₂ or Al₂O₃, and a measured barrier can include trapping or be along a harder direction. The search can miss a lower form or path. A second one, with other random starts and twice the effort, moved 3 of 97 barriers by over 0.1 eV. VASP, on the same structures, came within 0.02 eV of 18 r²SCAN barriers of closed-shell defects in hosts with a gap, on average, and 0.11 at worst.", "migration_barrier_eV": {"r2SCAN": 1.21, "HSE06": 1.21}, "r2SCAN_barrier_is_for_travel": "along [1 2 -1]", "directions": {"about": "These are r²SCAN's as relaxed, and those by extent count from form A. Directions and planes are in the conventional cell, and stand for their equivalents, which together may span more dimensions than one path does. All but the lowest had a lighter search, and so are upper bounds.", "r2SCAN_barriers_by_extent_of_travel_eV": {"along [1 2 -1]": 1.21, "in all three dimensions": 1.26}}, "path": {"about": "Structures and energies here are r²SCAN's as relaxed, before the final single points, and energies count from form A. A letter stands for all of a form's copies by symmetry, and a hop may be taken either way. Up to five of the lowest forms are listed, with those on the path. Other atoms than those named may lie well off their sites.", "forms": {"A": {"r2SCAN_energy_eV": 0.0, "is": "B between the sites. Nearest to the guest are 3 O at 1.37 to 1.39 Å."}, "B": {"r2SCAN_energy_eV": 0.08, "is": "B between the sites. Nearest to the guest are 3 O at 1.36 to 1.39 Å."}, "C": {"r2SCAN_energy_eV": 0.08, "is": "B between the sites. Nearest to the guest are 3 O at 1.37 to 1.40 Å."}, "D": {"r2SCAN_energy_eV": 0.52, "is": "B between the sites. Nearest to the guest are 3 O at 1.38 to 1.39 Å."}, "E": {"r2SCAN_energy_eV": 0.54, "is": "B between the sites. Nearest to the guest are 3 O at 1.38 to 1.40 Å."}}, "hops": [{"hop": 1, "between": ["A", "D"], "largest_moves": "Li by 1.2 Å and B by 0.9 Å", "r2SCAN_energies_along_it_eV": [0.0, 0.53, 0.72, 0.54, 0.52]}, {"hop": 2, "between": ["B", "D"], "largest_moves": "B by 1.1 Å", "r2SCAN_energies_along_it_eV": [0.08, 1.19, 1.15, 0.73, 0.52]}, {"hop": 3, "between": ["B", "D"], "largest_moves": "B by 2.0 Å", "r2SCAN_energies_along_it_eV": [0.08, 0.66, 1.21, 1.09, 0.69, 0.52], "is_the_highest": true}], "a_sequence_of_hops_that_repeats": [1, 2, 3, 1], "at_the_highest_saddle": "Nearest to the guest are 3 O at 1.39 to 1.43 Å and 1 O at 1.99 Å."}, "r2SCAN_as_relaxed_by_sites_in_the_supercell_eV": {"80": 1.27, "250": 1.21, "80, for the larger cell's form and saddle": 1.27}, "structures": {"about": "The cells are the host's r²SCAN ones. The atoms are those within 4.5 Å of the guest, in Å from it, as r²SCAN relaxed them. The saddle needn't lie beside the lowest form.", "space_group": "R3c (161)", "conventional_cell_ang": [[5.137, 0.0, 0.0], [-2.568, 4.449, 0.0], [0.0, 0.0, 13.802]], "supercell_ang": [[0.0, 0.0, -13.802], [0.0, 14.829, 4.601], [12.842, 7.414, -4.601]], "lowest_form": ["B 0.00 0.00 0.00", "O -0.78 -0.88 -0.69", "O -0.21 0.57 1.22", "O 1.10 0.49 -0.70", "Li 0.82 -0.98 2.12", "Ta 0.78 2.41 0.18", "Li -1.90 0.72 -1.64", "O -0.86 2.33 -0.84", "Ta 0.81 -0.94 -2.33", "O 1.68 -2.14 -0.94", "O -0.26 -2.51 1.49", "O -2.49 -0.94 1.48", "Ta -1.88 -2.47 0.23", "O 2.68 -0.91 1.46", "O -0.21 0.44 -3.16", "Ta -1.98 0.59 2.50", "O 2.29 1.93 1.39", "O -2.79 1.92 1.43", "O -0.82 -0.64 3.69", "O 0.06 3.55 1.49", "O -3.73 0.58 -0.87", "Li 3.48 0.66 -1.59", "O 0.06 -2.40 -3.20", "O 1.76 3.51 -0.89", "Ta 3.29 -2.33 0.07", "Li 0.79 2.14 3.35", "O 2.43 -0.66 -3.18", "O 1.72 0.43 3.67", "O -1.14 -3.83 -0.87", "O -3.40 -2.11 -0.85", "Li -1.88 3.60 0.80", "Ta 3.34 0.62 2.40", "O -2.70 -0.64 -3.15", "Li 0.77 -3.86 -1.52", "O -1.14 2.05 3.68", "Li -1.78 -2.36 3.21", "Li 0.78 2.10 -3.79", "O -2.41 2.05 -3.15"], "highest_saddle": ["B 0.00 0.00 0.00", "O -0.57 1.26 0.19", "O -0.58 -1.29 0.18", "O 1.41 -0.04 0.22", "O 0.08 -0.19 -1.98", "Li -2.01 0.08 -0.68", "Ta 1.16 -1.69 -1.29", "Ta 1.15 1.69 1.45", "O 0.17 0.26 2.60", "Li 1.07 -1.44 1.98", "Li 1.05 1.46 -2.72", "O -2.17 1.43 -2.09", "O 1.92 -2.73 0.18", "O 2.01 2.81 0.20", "O -2.50 -1.24 -2.09", "Ta -1.58 -2.96 1.20", "Ta -1.56 3.01 -1.18", "O -3.59 -0.06 0.21", "O -2.15 -1.48 2.49", "Li 3.69 0.05 -0.52", "O 2.74 -1.35 -2.15", "O 0.32 -3.06 -2.17", "O 0.12 3.14 -2.07", "Ta -1.54 -0.02 -3.45", "Ta -1.53 0.04 3.47", "O -2.54 1.33 2.51", "O 2.97 1.39 -2.07", "O 2.68 1.36 2.49", "O 0.30 2.99 2.50", "O 0.05 -3.08 2.45", "Li -1.65 3.02 1.92", "O -3.04 2.74 0.21", "O 2.96 -1.49 2.47", "O -3.17 -2.72 0.18", "Li -1.60 -2.96 -2.78", "O -0.89 4.30 0.25", "O -0.88 -4.38 0.14"]}, "warnings_in_any_run_including_those_set_aside": {"cutoff_below_recommended": "The cutoff of 420 eV is below the recommended 500 eV.", "lost_moment": "An atom or the cell lost its initial magnetic moment.", "changed_spin": "The magnetic moment of an atom or the cell changed by 0.4 Bohr magnetons between two SCF runs.", "changed_orbitals": "An atom's p, d or f electrons moved to other orbitals or atoms between two SCF runs.", "neb_end_point": "The last end point is at least 0.011 eV higher than another geometry on the same side of the energy maximum, so the barrier from this end point is underestimated.", "barrier_in_doubt": "The path is highest at an end point, so it has no barrier, to the accuracy of force_tolerance."}, "run_times": ["a first look at one charge, with several r²SCAN relaxations side by side, in our DFT code (81 atoms): 244 s on 16 vCPUs (AMD EPYC).", "a stretch of the search, which is many r²SCAN relaxations and elastic bands, in our DFT code, 3 runs (81 to 251 atoms): 2,184 to 6,448 s each on 16 vCPUs (AMD EPYC).", "r²SCAN single point, in our DFT code, 2 runs (81 atoms): 15 s each on 16 vCPUs (AMD EPYC).", "r²SCAN single point, at the higher cutoff and on the finer mesh, in our DFT code, 4 runs (251 atoms): 49 to 59 s each on 16 vCPUs (AMD EPYC).", "relaxations in r²SCAN and then in HSE06, in our DFT code, 2 runs (81 atoms): 56 to 61 s each on 16 vCPUs (AMD EPYC).", "elastic bands in r²SCAN and then in HSE06, with their ends' relaxations, in our DFT code, 2 runs (81 atoms): 257 to 264 s each on 16 vCPUs (AMD EPYC).", "HSE06 single point, in our DFT code (81 atoms): 34 s on 16 vCPUs (AMD EPYC).", "r²SCAN single points that test a closed shell against spin-polarised states, in our DFT code, 3 runs (81 to 251 atoms): 43 to 134 s each on 16 vCPUs (AMD EPYC)."]}